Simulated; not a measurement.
{"formula": "LiMnAs2O7", "space_group": "P1", "property": "electric field gradients and quadrupole couplings", "method": {"name": "r²SCAN+U (U = 1.7 eV on Mn)", "program": "dft", "known_error": "In our tests on 74 crystals, none a known magnet or with a U, 83 quadrupole couplings lay typically 10% from the measured ones, but small ones can be far off, and in four salts with nearly degenerate d orbitals Fe's Mössbauer splittings were mostly 1.6 to 3 times too large."}, "notes": ["The gradients are for atoms at rest. Vzz is the tensor's principal value of largest size. A coupling is the size of eQVzz/h, for the isotope's tabulated quadrupole moment Q (Stone, IAEA, INDC(NDS)-0833, 2021). A site's number counts its element's sites in the structure's order.", "The gradients are those of the magnetic state, whose order, uneven filling of the orbitals or slight distortion can give a site a gradient or an asymmetry that the structure's symmetry forbids. Where it makes a site's atoms differ, the largest is given. An NQR line leaves out the hyperfine field of that order, which would split it.", "The remaining notes are on the crystal's structure and ground state.", "In our tests on oxides, the gap in r²SCAN with a U missed measured ones by 0.5 eV on average, and was about as often too wide as too narrow.", "r²SCAN+U can choose the wrong magnetic order, or give one to a crystal that really has none."], "caution": "The crystal's structure or ground state is in some doubt; see the notes after the results.", "values": {"sites": {"Li": {"Vzz_1e21_V_per_m2": -0.083, "asymmetry": 0.45, "isotope": "7Li", "quadrupole_coupling_size_MHz": 0.08, "highest_NQR_line_MHz": 0.041}, "Mn": {"Vzz_1e21_V_per_m2": -5.47, "asymmetry": 0.06, "isotope": "55Mn", "quadrupole_coupling_size_MHz": 43.6, "highest_NQR_line_MHz": 13.1}, "As1": {"Vzz_1e21_V_per_m2": 10.3, "asymmetry": 0.3, "Vzz_axis": "towards a neighbouring O", "isotope": "75As", "quadrupole_coupling_size_MHz": 77.7, "highest_NQR_line_MHz": 39.4}, "As2": {"Vzz_1e21_V_per_m2": 14.2, "asymmetry": 0.42, "Vzz_axis": "towards a neighbouring O", "isotope": "75As", "quadrupole_coupling_size_MHz": 107, "highest_NQR_line_MHz": 54.8}, "O1": {"Vzz_1e21_V_per_m2": 14.5, "asymmetry": 0.35, "isotope": "17O", "quadrupole_coupling_size_MHz": 8.98, "highest_NQR_line_MHz": 2.63}, "O2": {"Vzz_1e21_V_per_m2": 15.0, "asymmetry": 0.13, "isotope": "17O", "quadrupole_coupling_size_MHz": 9.31, "highest_NQR_line_MHz": 2.78}, "O3": {"Vzz_1e21_V_per_m2": 14.3, "asymmetry": 0.15, "isotope": "17O", "quadrupole_coupling_size_MHz": 8.83, "highest_NQR_line_MHz": 2.64}, "O4": {"Vzz_1e21_V_per_m2": 14.9, "asymmetry": 0.54, "isotope": "17O", "quadrupole_coupling_size_MHz": 9.24, "highest_NQR_line_MHz": 2.64}, "O5": {"Vzz_1e21_V_per_m2": 13.5, "asymmetry": 0.55, "isotope": "17O", "quadrupole_coupling_size_MHz": 8.35, "highest_NQR_line_MHz": 2.38}, "O6": {"Vzz_1e21_V_per_m2": 14.5, "asymmetry": 0.28, "isotope": "17O", "quadrupole_coupling_size_MHz": 8.95, "highest_NQR_line_MHz": 2.64}, "O7": {"Vzz_1e21_V_per_m2": 13.0, "asymmetry": 0.63, "isotope": "17O", "quadrupole_coupling_size_MHz": 8.06, "highest_NQR_line_MHz": 2.27}}}, "structure": {"cell": {"a": 4.731, "b": 5.205, "c": 5.475, "alpha": 103.83, "beta": 95.24, "gamma": 99.9}, "sites": [["Li", "1a", 0, 0, 0], ["Mn", "1a", 0.0242, 0.3341, 0.5841], ["As", "1a", 0.4382, 0.8825, 0.4538], ["As", "1a", 0.625, 0.436, 0.0152], ["O", "1a", 0.2094, 0.0641, 0.3595], ["O", "1a", 0.3069, 0.6413, 0.5863], ["O", "1a", 0.3055, 0.2428, 0.8767], ["O", "1a", 0.548, 0.7498, 0.1644], ["O", "1a", 0.7524, 0.0463, 0.6428], ["O", "1a", 0.8036, 0.307, 0.2157], ["O", "1a", 0.8525, 0.5695, 0.832]], "relaxed_in": "r²SCAN+U (U = 1.7 eV on Mn)", "starting_structure": "a calculated one from the Alexandria database"}, "ground_state": {"method": "r²SCAN+U", "program": "dft", "energy_above_hull_meV_per_atom": 14, "magnetic_order": "antiferromagnetic"}, "notes_on_the_results": {"notes": ["By Löwdin's projections, As1's p orbital along the axis of Vzz holds 0.65 electrons, and the two across it 0.65 each on average; As2's p orbital along the axis of Vzz holds 0.66 electrons, and the two across it 0.66 each on average. These counts move charge from anions to cations, so they compare only between sites with like neighbours, and to about 0.03 electron. In our tests an imbalance of under 0.2 electron followed the gradient poorly.", "The remaining notes are on the crystal's structure and ground state.", "The electrons with a U may settle in several states, and this is the lowest that a search found in this cell."]}, "run_times": {"this_property": ["r²SCAN+U single point with electric field gradients (22 atoms, 168 k-points, spin-polarised): 27 s on 16 vCPUs (AMD EPYC).", "r²SCAN+U single point (22 atoms, 168 k-points, spin-polarised): 33 s on 16 vCPUs (AMD EPYC).", "Together these used 16 vCPU-minutes."]}}